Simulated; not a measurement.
{"material": "amorphous Si₉₁Ca₉ oxynitride with 55% N", "family": "silicate glasses and oxynitrides", "design": {"base": "Si", "second": "Ca", "second_percent": 9, "third": null, "third_percent": 0, "fourth": null, "fourth_percent": 0, "nitrogen": 55}, "nominal_atomic_percent": {"Ca": 3.6, "N": 32.98, "O": 26.99, "Si": 36.43}, "method": "One cell of this glass, which learned potentials quenched from the melt and DFT then relaxed. One cell's values scatter about the glass's. Springs kept the hot anions from pairing. So fast a quench leaves more disorder than a real glass has, and the composition may really crystallise or unmix. VASP then calculated the cells in r²SCAN+rVV10 at one k-point, without spin. A cell counts as relaxed if no force is over 0.15 eV/Å. A learned potential proposes how the ions follow a strain or a field, and directions in which it slides are pinned. That can leave one cell's modulus a fifth too high. The moduli are Voigt's averages, an upper bound. Neighbours are counted within 1.32 times the cation's usual distance to its three nearest anions, and their means are over the cations. The mean bond length averages each kind of bond's median. The formation energy is from the elements' crystals and molecules, whose runs had their own cutoff and k-meshes, with no correction. The electrons' responses are plain r²SCAN's. The spectrum is of independent electrons on a finer mesh, with the empty bands raised by HSE06's shift. Tauc's line is fitted where α is 30,000 to 200,000 per cm, and no gap is given where it ends well below the cells' lowest transitions. The index is at 633 nm, from ε∞ in a finite field, with that spectrum's dispersion.", "check_against_measurements": {"summary": "Against measurements on dense films and bulk glasses of oxides and oxynitrides, this method's mean error, and its root-mean-square error in a change, were: density 1% low and 5% (45 cases); Young's modulus 18% low and 21% (29 cases); index 1% high and 3% (34 cases); dielectric constant κ 3% low and 37% (76 cases); Tauc gap 13% low and 23% (31 cases, and 1 with no value). Over amorphous materials of all sorts, they were 1% high and 2% for 50 bond lengths, and 1% high and 13% for 53 coordination numbers. No formation energy or thermal conductivity was compared.", "properties": {"density": {"bar": "met", "least_change_taken_as_resolved": "12%"}, "Young's modulus": {"bar": "missed, with an error in a change of 21% (23% among films), against a bar of 11% and 64% for predicting no change", "least_change_taken_as_resolved": "26%"}, "refractive index": {"bar": "missed, with an error in a change of 4.1% among films, against a bar of 3.5% and 19% for predicting no change", "least_change_taken_as_resolved": "7%"}, "dielectric constant κ": {"bar": "missed, with an error in a change of 37% (45% among films), against a bar of 15% and 90% for predicting no change", "least_change_taken_as_resolved": "57%"}, "Tauc gap": {"bar": "missed, with an error in a change of 23%, against a bar of 9% and 39% for predicting no change", "least_change_taken_as_resolved": "26%"}, "mean bond length": {"bar": "missed, with an error in a change of 2.7% among films, against a bar of 2% and 22% for predicting no change", "least_change_taken_as_resolved": "4%"}, "mean coordination number": {"bar": "missed, with an error in a change of 13% (15% among films), against a bar of 10% and 69% for predicting no change", "least_change_taken_as_resolved": "17%"}}}, "atoms_in_the_cell": {"Ca": 3, "N": 32, "O": 27, "Si": 36}, "density_g_per_cm3": 2.87, "youngs_modulus_gpa": 182.259, "mean_coordination": 4.179, "mean_bond_length_angstrom": 1.785, "formation_energy_ev_per_atom": -1.881, "static_dielectric_constant": 7.253, "refractive_index": 1.827, "tauc_gap_ev": 5.128, "bulk_modulus_gpa": 121.659, "shear_modulus_gpa": 72.885, "electronic_dielectric_constant": 3.262, "hse06_gap_between_levels_at_gamma_ev": 4.217, "failures": [], "structure_from_the_learned_potential": {"cubic_cell_side_angstrom": 10.543, "positions_angstrom": {"Ca": [[3.67, 9.913, 0.027], [5.711, 8.609, 6.845], [5.487, 5.06, 8.839]], "N": [[9.525, 7.953, 7.199], [8.972, 1.207, 7.797], [7.667, 9.794, 2.382], [1.042, 2.116, 6.996], [3.536, 0.255, 6.123], [9.545, 0.899, 0.739], [10.069, 9.399, 2.913], [8.993, 7.645, 10.022], [5.415, 4.778, 0.628], [2.36, 8.428, 2.807], [0.507, 6.87, 1.164], [2.505, 2.366, 4.714], [3.825, 3.068, 2.343], [8.112, 3.208, 4.782], [7.09, 2.523, 1.093], [3.263, 5.993, 8.567], [7.406, 3.94, 7.663], [10.511, 3.292, 4.783], [8.926, 5.682, 5.732], [0.345, 7.419, 4.722], [0.965, 2.073, 9.713], [8.17, 5.303, 0.913], [6.29, 0.517, 6.784], [0.962, 10.046, 7.439], [7.107, 6.679, 7.714], [7.161, 1.597, 9.315], [9.13, 3.232, 9.698], [5.317, 2.323, 4.742], [3.502, 8.869, 8.366], [1.641, 4.865, 6.306], [7.369, 9.292, 8.44], [3.164, 5.86, 2.176]], "O": [[2.053, 1.036, 1.147], [9.175, 1.495, 3.128], [3.486, 0.16, 3.45], [2.902, 6.754, 4.879], [0.824, 4.657, 8.895], [0.986, 7.761, 9.094], [3.005, 3.405, 8.132], [6.129, 10.464, 0.269], [4.129, 4.668, 4.324], [2.904, 7.71, 0.181], [4.422, 1.668, 0.162], [1.353, 10.122, 4.666], [8.512, 7.294, 2.243], [6.328, 4.984, 5.575], [4.89, 9.296, 1.956], [5.347, 9.763, 4.636], [0.196, 4.188, 0.946], [9.707, 5.158, 3.165], [9.765, 0.734, 5.459], [6.518, 4.313, 3.069], [4.834, 7.5, 3.695], [2.843, 3.74, 0.28], [2.96, 0.822, 8.675], [1.664, 7.484, 6.892], [6.569, 7.85, 0.66], [8.278, 8.201, 4.734], [0.683, 9.622, 0.088]], "Si": [[8.428, 2.048, 0.105], [6.044, 1.547, 0.101], [10.415, 0.838, 6.963], [7.499, 5.318, 6.731], [9.375, 7.318, 5.593], [3.139, 2.294, 1.03], [1.357, 3.231, 5.69], [9.888, 5.424, 1.595], [5.242, 0.693, 5.558], [2.803, 7.497, 9.05], [4.233, 9.131, 3.455], [3.906, 4.539, 1.332], [9.304, 4.478, 4.593], [2.216, 7.18, 1.625], [6.494, 3.649, 4.594], [8.182, 7.868, 8.363], [3.914, 3.057, 4.024], [8.233, 2.727, 8.32], [1.551, 6.477, 5.63], [2.205, 4.853, 7.996], [2.601, 0.615, 4.73], [0.054, 8.023, 10.487], [0.194, 3.619, 9.959], [2.035, 2.123, 8.379], [6.798, 4.26, 1.455], [6.396, 9.32, 1.37], [8.587, 8.576, 3.194], [9.148, 0.17, 2.26], [3.869, 6.178, 3.741], [7.426, 0.319, 7.971], [0.645, 0.738, 0.228], [0.954, 8.833, 3.73], [7.949, 6.994, 0.724], [2.801, 10.17, 7.537], [9.339, 2.046, 4.616], [0.535, 8.416, 7.571]]}}, "structure_relaxed_by_dft": {"cubic_cell_side_angstrom": 10.518, "positions_angstrom": {"Ca": [[3.612, 9.907, 0.062], [5.72, 8.589, 6.833], [5.429, 4.97, 8.776]], "N": [[9.506, 7.927, 7.19], [8.945, 1.206, 7.783], [7.634, 9.783, 2.373], [1.045, 2.109, 6.979], [3.526, 0.268, 6.112], [9.514, 0.878, 0.71], [10.039, 9.368, 2.903], [8.977, 7.614, 10.006], [5.411, 4.757, 0.594], [2.358, 8.418, 2.803], [0.507, 6.837, 1.174], [2.488, 2.362, 4.688], [3.811, 3.066, 2.33], [8.08, 3.201, 4.74], [7.069, 2.516, 1.102], [3.266, 5.976, 8.552], [7.378, 3.926, 7.63], [10.475, 3.288, 4.786], [8.901, 5.671, 5.721], [0.345, 7.405, 4.715], [0.966, 2.075, 9.692], [8.169, 5.283, 0.924], [6.283, 0.494, 6.759], [0.958, 10.027, 7.439], [7.087, 6.664, 7.702], [7.119, 1.6, 9.278], [9.097, 3.231, 9.677], [5.3, 2.314, 4.726], [3.499, 8.855, 8.363], [1.636, 4.857, 6.288], [7.369, 9.27, 8.438], [3.171, 5.846, 2.177]], "O": [[2.042, 1.028, 1.144], [9.188, 1.5, 3.095], [3.478, 0.164, 3.438], [2.907, 6.748, 4.866], [0.815, 4.655, 8.873], [0.988, 7.723, 9.078], [3.012, 3.402, 8.1], [6.106, 10.44, 0.248], [4.133, 4.652, 4.319], [2.9, 7.689, 0.188], [4.399, 1.662, 0.159], [1.348, 10.094, 4.671], [8.458, 7.282, 2.257], [6.31, 4.987, 5.561], [4.866, 9.27, 1.937], [5.332, 9.737, 4.619], [0.2, 4.145, 0.961], [9.718, 5.161, 3.169], [9.729, 0.734, 5.445], [6.479, 4.332, 3.054], [4.846, 7.481, 3.686], [2.834, 3.747, 0.268], [2.964, 0.822, 8.668], [1.673, 7.475, 6.878], [6.544, 7.825, 0.647], [8.245, 8.196, 4.741], [0.704, 9.588, 0.091]], "Si": [[8.401, 2.047, 0.112], [6.024, 1.55, 0.103], [10.389, 0.84, 6.951], [7.479, 5.312, 6.716], [9.351, 7.305, 5.584], [3.119, 2.298, 1.024], [1.354, 3.223, 5.676], [9.883, 5.402, 1.592], [5.23, 0.69, 5.543], [2.808, 7.478, 9.034], [4.222, 9.105, 3.44], [3.908, 4.537, 1.319], [9.275, 4.473, 4.577], [2.214, 7.158, 1.631], [6.462, 3.651, 4.575], [8.166, 7.84, 8.353], [3.899, 3.047, 4.007], [8.202, 2.72, 8.3], [1.553, 6.467, 5.615], [2.199, 4.851, 7.974], [2.591, 0.618, 4.719], [0.059, 7.992, 10.475], [0.189, 3.609, 9.936], [2.039, 2.123, 8.361], [6.785, 4.256, 1.446], [6.373, 9.298, 1.349], [8.545, 8.568, 3.196], [9.128, 0.166, 2.24], [3.878, 6.162, 3.735], [7.406, 0.315, 7.953], [0.64, 0.733, 0.213], [0.948, 8.81, 3.726], [7.928, 6.969, 0.729], [2.802, 10.148, 7.524], [9.313, 2.044, 4.592], [0.538, 8.395, 7.562]]}}, "run_times": ["melt and quench on the learned potential PET-MAD-S 1.6 (with VASP's single points, to correct its pressure), 6 runs (97 to 102 atoms): 4,481 to 6,659 s each on 4 vCPUs (AMD EPYC, Intel Xeon).", "r²SCAN+rVV10 relaxation in VASP, 6 runs (97 to 102 atoms): 191 to 667 s each on 16 vCPUs (AMD EPYC, Intel Xeon).", "r²SCAN response to a field in VASP, 4 runs (97 to 102 atoms): 494 to 1,414 s each on 16 vCPUs (AMD EPYC, Intel Xeon).", "r²SCAN+rVV10 force constants in VASP, 4 runs (97 to 102 atoms): 446 to 702 s each on 16 vCPUs (AMD EPYC).", "r²SCAN+rVV10 elastic constants in VASP, 6 runs (97 to 102 atoms): 534 to 1,024 s each on 16 vCPUs (AMD EPYC, Intel Xeon).", "HSE06 levels in VASP, 4 runs (97 to 102 atoms): 85 to 218 s each on 16 vCPUs (AMD EPYC, Intel Xeon).", "r²SCAN optical spectrum in VASP, 4 runs (97 to 102 atoms): 436 to 626 s each on 16 vCPUs (AMD EPYC, Intel Xeon)."]}